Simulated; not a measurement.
{"material": "amorphous SiO₂/largely crystalline HfO₂ with an oxide layer of 50% Ge and 50% La, at 3.6×10¹⁴ cations/cm²", "family": "thinner and thicker dipole layers between amorphous silica and largely crystalline hafnia", "design": {"dopant": "La", "codopant": "Ge", "share": 50, "cations": 4}, "added_cations_1e14_per_cm2": {"Ge": 1.81, "La": 1.81}, "method": "Learned potentials made this structure. NEP89 quenched the two films, and PET-MAD relaxed them, and then, with every mass set to 25 u, melted the middle of the stack at 5000 K, held it at 3200 K for 4.5 ps, cooled it to 1400 K in 9 ps and then to 100 K, and relaxed it. r²SCAN at 500 eV (PAW, Γ point, dipole correction) then relaxed it for up to 12 steps, towards 0.12 eV/Å. Atoms tagged 0 stayed where the potentials put them, and those tagged 2 moved as one body. The undoped stacks' and crystalline oxides' values were calculated beforehand in the DFT code, with the same PAW files. A threshold shift is the vacuum step of a blank, which is the same stack with a layer of HfO₂, less this stack's. The blank's layer has as many cations as this one. What HSE06 adds to the blank is taken from a blank with eight. No cell was tested for whether bonds still join the silica to the hafnia.", "check_against_measurements": "At this dose the method failed its check. With La, Al and Y, mean shifts from the blank were 0.165 V off, where predicting no shift gives 0.166, though the three came out in the measured order. From the stack with no layer, which wasn't the check's zero, they were 0.05 V off. The measured values were interpolated or scaled from other doses, and the other elements and quantities are unchecked at this one. No measured shift was compared for Ge. Measured with La alone, in other stacks: −55 mV for each 10¹⁴/cm² (Suarez-Segovia et al., IEEE Electron Device Letters), and −0.35 V from a cap of unknown dose (Sato et al., VLSI Symposium 2008).", "limits": "There is no silicon channel, gate metal or fixed charge, and the layer was put at the interface by hand. The potentials have no explicit long-range electrostatics. PET-MAD's energies favour large dipoles more than r²SCAN's do, so it probably exaggerates differences between layers. The slab's free faces can set its gap. The melt's height is fixed by an assumed volume for each oxide, which the added thickness mostly repeats.", "note": "This is one small glass. Its step scatters from glass to glass by 0.6 to 1.2 V, depending on the layer, so only the mean of many is a prediction. A state's shares are as the DFT code divides it among the atoms, and another division would give other shares.", "zero_of_the_shifts": "The blank only adds HfO₂ to HfO₂, which should shift nothing, yet its vacuum step lies 0.21 ± 0.05 V from that of the stack with no layer, for an unknown cause. So the zero of these shifts is unsure by about that much, and those from the blank were mostly more negative than the measured ones.", "threshold_shift_of_all_cells_V": {"mean": -0.225, "standard_error": 0.069, "cells": 127, "mean_from_the_stack_with_no_layer": -0.007}, "r2SCAN": {"vacuum_step_hafnia_less_silica_eV": -1.251, "slab_gap_eV": 4.312, "highest_filled_state_shares": {"O": 0.95, "Si": 0.0, "Hf": 0.05, "La": 0.0, "Ge": 0.0}, "lowest_empty_state_shares": {"O": 0.09, "Si": 0.0, "Hf": 0.07, "La": 0.84, "Ge": 0.0}, "threshold_shift_V": 0.029, "largest_force_left_eV_per_angstrom": 0.092, "dopants": {"Ge": {"effective_coordination_number": 3.98, "oxygen_bond_angstrom": 1.754, "share_of_its_oxygens_on_Si": 0.43, "share_of_its_oxygens_on_Hf": 0.43}, "La": {"effective_coordination_number": 6.18, "oxygen_bond_angstrom": 2.531, "share_of_its_oxygens_on_Si": 0.36, "share_of_its_oxygens_on_Hf": 0.86}}, "Si_O_Si_bridges": 41, "oxygens_on_one_Si": 15, "O_O_bonds": 0}, "structure_from_the_learned_potentials": {"cell_angstrom": [10.5, 10.5, 28.0], "elements": "O O Si O Si O Si O O O O Si O Si O O Si O O O O O O Si O O O O Si O O O Si Si Si O O Si O O Si O Si O O Si Si O O Si O Si Si O Si Si O O O O O O O O O O O Si O O Si Si Hf O O Hf O Hf Hf O O O O O O Hf O Hf O O O O O Hf Hf O Hf Hf O O Hf Hf O O Hf Hf Hf O O Hf O Hf O O O O O O Hf Hf O O O Hf O Hf O O O O O O O O O O O O Hf O O O Hf Hf O La Ge O O O O O La O Ge", "tags": "11100011000100101010111111001111011110100100110001010000101110011011010122222211221222221121222212211121121121211122221212121121112111112112112111111111111", "positions_angstrom": [[4.975, 3.302, 12.688], [2.557, 5.772, 10.06], [1.085, 6.292, 10.834], [10.055, 2.446, 9.111], [4.059, 4.326, 6.161], [10.076, 6.903, 7.953], [3.492, 6.881, 12.501], [5.984, 7.892, 14.395], [9.13, 8.247, 6.074], [6.52, 6.773, 7.916], [8.006, 0.011, 6.006], [4.863, 9.011, 10.957], [5.602, 4.932, 6.095], [1.937, 6.441, 5.853], [1.146, 7.645, 9.873], [5.473, 0.71, 6.744], [8.408, 5.713, 13.349], [7.048, 4.171, 8.148], [7.546, 3.588, 18.016], [9.766, 10.467, 7.859], [8.879, 0.606, 10.407], [5.567, 7.915, 10.008], [4.496, 10.204, 9.915], [3.97, 1.184, 9.501], [4.695, 4.524, 9.773], [10.267, 6.991, 11.669], [3.003, 5.303, 5.315], [2.064, 6.485, 7.478], [9.556, 0.154, 11.815], [9.36, 5.343, 17.25], [2.044, 3.401, 9.312], [4.781, 6.002, 12.112], [3.913, 1.186, 6.588], [8.849, 7.707, 11.346], [6.032, 3.658, 9.41], [2.963, 1.431, 10.784], [1.961, 6.303, 12.303], [9.46, 9.825, 6.369], [2.975, 5.991, 16.609], [7.665, 1.368, 8.201], [1.809, 9.397, 6.111], [8.184, 7.877, 9.856], [6.841, 5.403, 7.093], [6.835, 9.361, 8.12], [9.0, 9.164, 12.086], [0.561, 3.422, 9.967], [6.793, 7.977, 8.975], [0.389, 10.054, 5.585], [3.007, 0.001, 5.878], [5.952, 9.392, 13.779], [3.948, 2.685, 5.869], [3.166, 4.603, 9.194], [1.074, 7.456, 8.314], [0.328, 6.162, 5.548], [9.141, 1.09, 8.875], [9.542, 6.713, 6.426], [0.683, 0.099, 11.496], [3.537, 4.511, 7.642], [5.297, 2.163, 9.371], [5.876, 9.466, 12.139], [0.18, 4.95, 10.295], [3.166, 1.264, 8.033], [1.465, 8.93, 7.673], [3.417, 7.08, 14.127], [3.596, 8.306, 11.704], [2.218, 7.992, 5.349], [9.364, 1.192, 13.111], [7.814, 5.13, 17.652], [8.254, 5.712, 6.313], [0.75, 2.722, 11.488], [6.946, 0.243, 7.25], [1.668, 1.355, 11.721], [9.771, 8.701, 22.247], [2.768, 2.203, 20.679], [8.017, 4.607, 22.674], [8.02, 0.793, 21.159], [9.766, 2.206, 20.676], [4.518, 0.793, 21.162], [6.143, 2.06, 18.34], [10.007, 9.221, 18.46], [2.768, 7.451, 20.662], [1.019, 9.845, 22.68], [7.676, 8.323, 17.84], [8.023, 9.85, 22.68], [9.77, 4.924, 20.86], [6.27, 8.702, 22.252], [6.268, 10.178, 20.87], [1.021, 6.039, 21.142], [6.914, 0.906, 16.853], [1.584, 9.47, 15.132], [4.516, 9.849, 22.685], [2.459, 8.991, 18.201], [9.774, 7.452, 20.66], [2.77, 3.457, 22.26], [6.269, 3.46, 22.255], [8.017, 2.164, 22.631], [2.877, 1.789, 18.491], [9.768, 3.458, 22.258], [9.771, 10.178, 20.864], [6.547, 5.895, 16.958], [2.905, 0.448, 14.787], [0.142, 3.108, 13.774], [4.521, 2.162, 22.636], [1.79, 3.408, 17.762], [6.103, 7.271, 18.479], [1.02, 0.792, 21.158], [8.313, 10.155, 17.764], [1.016, 6.28, 19.024], [1.019, 7.403, 22.618], [9.836, 7.199, 18.372], [1.02, 4.601, 22.676], [2.966, 4.006, 16.213], [9.514, 4.512, 13.057], [4.623, 0.865, 19.044], [6.269, 4.925, 20.854], [8.022, 7.409, 22.613], [6.265, 2.204, 20.675], [2.771, 4.922, 20.862], [2.776, 7.104, 18.349], [8.02, 6.042, 21.14], [2.441, 0.842, 16.716], [4.521, 4.606, 22.676], [7.898, 6.096, 19.036], [2.769, 8.7, 22.25], [1.002, 1.029, 18.896], [4.883, 6.717, 15.502], [1.015, 2.158, 22.632], [4.464, 6.216, 19.087], [0.523, 7.668, 16.805], [9.675, 2.672, 15.399], [6.271, 7.454, 20.661], [4.764, 7.884, 17.146], [8.017, 1.078, 19.091], [1.502, 4.206, 14.806], [4.75, 4.678, 15.217], [6.881, 4.027, 10.774], [4.523, 7.408, 22.613], [4.583, 10.137, 14.298], [8.199, 1.226, 14.981], [2.769, 10.176, 20.866], [7.865, 6.678, 12.124], [3.814, 2.36, 15.07], [4.52, 6.04, 21.141], [1.016, 9.752, 17.114], [4.429, 3.02, 17.662], [10.048, 2.816, 18.158], [5.24, 3.165, 14.406], [6.95, 4.945, 13.537], [9.576, 0.276, 16.384], [6.779, 2.553, 14.792], [1.879, 1.515, 13.336], [7.267, 10.165, 14.263], [0.831, 6.89, 14.616], [9.1, 6.582, 14.5], [5.921, 4.682, 12.106]]}, "structure_after_r2SCAN": {"cell_angstrom": [10.5, 10.5, 28.0], "elements": "O O Si O Si O Si O O O O Si O Si O O Si O O O O O O Si O O O O Si O O O Si Si Si O O Si O O Si O Si O O Si Si O O Si O Si Si O Si Si O O O O O O O O O O O Si O O Si Si Hf O O Hf O Hf Hf O O O O O O Hf O Hf O O O O O Hf Hf O Hf Hf O O Hf Hf O O Hf Hf Hf O O Hf O Hf O O O O O O Hf Hf O O O Hf O Hf O O O O O O O O O O O O Hf O O O Hf Hf O La Ge O O O O O La O Ge", "tags": "11100011000100101010111111001111011110100100110001010000101110011011010122222211221222221121222212211121121121211122221212121121112111112112112111111111111", "positions_angstrom": [[4.777, 3.199, 12.469], [2.537, 5.778, 9.989], [1.047, 6.244, 10.779], [10.055, 2.446, 9.111], [4.059, 4.326, 6.161], [10.076, 6.903, 7.953], [3.428, 6.801, 12.426], [5.891, 7.577, 14.296], [9.13, 8.247, 6.074], [6.52, 6.773, 7.916], [8.006, 0.011, 6.006], [4.84, 8.954, 10.947], [5.602, 4.932, 6.095], [1.937, 6.441, 5.853], [1.102, 7.636, 9.879], [5.473, 0.71, 6.744], [8.266, 5.601, 13.313], [7.048, 4.171, 8.148], [7.311, 3.16, 17.815], [9.766, 10.467, 7.859], [8.782, 0.565, 10.362], [5.554, 7.885, 9.985], [4.51, 10.18, 9.93], [3.96, 1.146, 9.498], [4.706, 4.504, 9.766], [10.212, 6.881, 11.646], [3.003, 5.303, 5.315], [2.064, 6.485, 7.478], [9.488, 0.031, 11.714], [9.091, 4.975, 17.023], [2.075, 3.367, 9.342], [4.727, 5.937, 12.057], [3.913, 1.186, 6.588], [8.797, 7.594, 11.321], [6.035, 3.62, 9.389], [2.912, 1.343, 10.758], [1.914, 6.195, 12.224], [9.46, 9.825, 6.369], [2.78, 5.627, 16.404], [7.665, 1.368, 8.201], [1.809, 9.397, 6.111], [8.179, 7.822, 9.827], [6.841, 5.403, 7.093], [6.835, 9.361, 8.12], [8.943, 9.059, 12.033], [0.58, 3.38, 9.965], [6.793, 7.977, 8.975], [0.389, 10.054, 5.585], [3.007, 0.001, 5.878], [5.889, 9.109, 13.785], [3.948, 2.685, 5.869], [3.176, 4.582, 9.191], [1.074, 7.456, 8.314], [0.328, 6.162, 5.548], [9.141, 1.09, 8.875], [9.542, 6.713, 6.426], [0.59, 0.005, 11.31], [3.537, 4.511, 7.642], [5.277, 2.137, 9.354], [5.845, 9.348, 12.156], [0.171, 4.897, 10.254], [3.166, 1.264, 8.033], [1.465, 8.93, 7.673], [3.302, 6.947, 14.046], [3.547, 8.246, 11.66], [2.218, 7.992, 5.349], [9.259, 1.038, 13.01], [7.564, 4.706, 17.438], [8.254, 5.712, 6.313], [0.721, 2.633, 11.471], [6.946, 0.243, 7.25], [1.597, 1.219, 11.652], [9.472, 8.204, 22.023], [2.468, 1.707, 20.454], [7.717, 4.111, 22.449], [7.72, 0.297, 20.934], [9.466, 1.709, 20.451], [4.219, 0.297, 20.937], [5.88, 1.649, 18.164], [9.682, 8.816, 18.159], [2.468, 6.955, 20.438], [0.72, 9.349, 22.455], [7.41, 7.873, 17.657], [7.723, 9.353, 22.455], [9.47, 4.428, 20.635], [5.97, 8.206, 22.027], [5.968, 9.682, 20.645], [0.722, 5.542, 20.917], [6.686, 0.661, 16.59], [1.362, 9.117, 14.976], [4.216, 9.352, 22.46], [2.256, 8.631, 18.056], [9.475, 6.955, 20.435], [2.47, 2.96, 22.036], [5.969, 2.964, 22.031], [7.718, 1.667, 22.406], [2.629, 1.405, 18.303], [9.468, 2.961, 22.033], [9.471, 9.682, 20.639], [6.29, 5.462, 16.753], [2.748, 0.061, 14.658], [-0.06, 2.92, 13.653], [4.221, 1.665, 22.411], [1.528, 2.982, 17.518], [5.828, 6.818, 18.302], [0.72, 0.296, 20.933], [7.981, 9.726, 17.413], [0.718, 5.825, 18.828], [0.72, 6.906, 22.393], [9.556, 6.789, 18.164], [0.72, 4.105, 22.451], [2.785, 3.662, 16.056], [9.383, 4.406, 13.003], [4.354, 0.436, 18.815], [5.97, 4.428, 20.629], [7.723, 6.913, 22.388], [5.965, 1.708, 20.45], [2.472, 4.425, 20.637], [2.445, 6.714, 18.139], [7.72, 5.546, 20.915], [2.263, 0.449, 16.537], [4.221, 4.109, 22.451], [7.611, 5.629, 18.833], [2.47, 8.204, 22.025], [0.766, 0.549, 18.66], [4.75, 6.38, 15.344], [0.716, 1.662, 22.408], [4.153, 5.785, 18.858], [0.459, 7.25, 16.732], [9.435, 2.485, 15.272], [5.972, 6.958, 20.436], [4.565, 7.525, 16.968], [7.664, 0.494, 18.861], [1.352, 3.912, 14.631], [4.537, 4.34, 15.016], [6.864, 3.941, 10.769], [4.223, 6.912, 22.388], [4.509, 9.825, 14.314], [8.02, 1.011, 14.814], [2.47, 9.68, 20.642], [7.786, 6.574, 12.069], [3.63, 2.007, 14.884], [4.22, 5.544, 20.916], [0.808, 9.389, 16.988], [4.183, 2.649, 17.514], [9.788, 2.313, 17.832], [4.99, 2.85, 14.164], [6.813, 4.828, 13.495], [9.394, 0.125, 16.306], [6.556, 2.202, 14.371], [1.728, 1.21, 13.267], [7.261, 9.763, 14.322], [0.725, 6.639, 14.469], [8.952, 6.466, 14.463], [5.811, 4.573, 12.044]]}, "run_times": ["melt and quench of 2 cells with the learned potential PET-MAD, 64 runs (155 atoms): 2,180 to 5,433 s each on 4 vCPUs (AMD EPYC, Intel Xeon).", "r²SCAN relaxation, 128 runs (155 atoms): 104 to 811 s each on 16 vCPUs (AMD EPYC, Intel Xeon).", "HSE06 single point, 4 runs (155 atoms): 494 to 588 s each on 16 vCPUs (AMD EPYC)."]}